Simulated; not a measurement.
{"formula": "BaV8O16", "space_group": "P-1", "property": "effective masses", "method": {"name": "r²SCAN+U without spin–orbit coupling or phonons, as the bare bands' conductivity masses, averaged over each edge's carriers at 300 K", "program": "The DFT code and BoltzTraP2 26.3.1"}, "notes": ["A carrier's mass is the harmonic mean over directions.", "The distance to the next band is the least at one k-point, among the states within 0.1 eV of the edge.", "A density-of-states mass is that of one band with both spins which would hold as many carriers.", "The moments are held in their order, which a real crystal may have lost at 300 K. Another order, even of nearly the same energy, can halve or double a heavy mass.", "The calculated cell is nearly 2 copies of a smaller one. That folds the bands, so the next band can be the same one, brought from another wavevector.", "These masses can depend strongly on the U, and with the same U two codes differed by a quarter in one of our tests. Real carriers in such a crystal may hop as small polarons, which are left out.", "The remaining notes are on the crystal's structure and ground state.", "In our tests on oxides, the gap in r²SCAN with a U missed measured ones by 0.5 eV on average, and was about as often too wide as too narrow.", "r²SCAN+U can choose the wrong magnetic order, or give one to a crystal that really has none."], "caution": "Some of these results are doubtful; see the notes after them.", "values": {"electron_mass_mₑ": 8.4, "electron_masses_by_direction_mₑ": {"at 3° from a": 4.8, "at 39° from the normal to the ab plane": 9.5, "at 40° from the normal to the ac plane": 23}, "electron_density_of_states_mass_mₑ": 6.8, "effective_density_of_conduction_states_at_300_K_per_cm3": 4.5e+20, "distance_to_the_next_conduction_band_of_its_spin_eV": 0.04, "distance_to_the_conduction_bottom_of_the_other_spin_eV": 0.87, "hole_mass_mₑ": 5.2, "hole_masses_by_direction_mₑ": {"at 19° from the normal to the ab plane": 3.8, "at 12° from a": 4.0, "at 20° from the normal to the ac plane": 15}, "hole_density_of_states_mass_mₑ": 3.7, "effective_density_of_valence_states_at_300_K_per_cm3": 1.8e+20, "distance_to_the_next_valence_band_of_its_spin_eV": 0.02, "distance_to_the_valence_top_of_the_other_spin_eV": 2.16}, "structure": {"cell": {"a": 6.013, "b": 7.064, "c": 7.16, "alpha": 87.21, "beta": 78.24, "gamma": 77.89}, "sites": [["Ba", "1a", 0, 0, 0], ["V", "2i", 0.0842, 0.5023, 0.1793], ["V", "2i", 0.1723, 0.8154, 0.5004], ["V", "2i", 0.3361, 0.1856, 0.4885], ["V", "2i", 0.4204, 0.488, 0.8208], ["O", "2i", 0.0228, 0.2958, 0.6354], ["O", "2i", 0.1454, 0.0408, 0.3585], ["O", "2i", 0.161, 0.6369, 0.7042], ["O", "2i", 0.1613, 0.3538, 0.9615], ["O", "2i", 0.3217, 0.6439, 0.0523], ["O", "2i", 0.3265, 0.3671, 0.301], ["O", "2i", 0.3481, 0.9556, 0.6388], ["O", "2i", 0.4794, 0.7011, 0.3797]], "relaxed_in": "r²SCAN+U (U = 1 eV on V)", "starting_structure": "a calculated one from the Alexandria database"}, "ground_state": {"method": "r²SCAN+U", "program": "dft", "energy_above_hull_meV_per_atom": 5, "magnetic_order": "ferromagnetic", "kind_of_order_is_decided_in_this_method": false}, "notes_on_the_results": {"notes": ["The gap of these bands, 0.23 eV, is well under HSE06's, 1.30, but HSE06 can overstate the gaps of such compounds, so either may be the nearer.", "The real crystal may be a metal, without these band edges.", "The remaining notes are on the crystal's structure and ground state.", "The magnetic order is undecided, since the lowest states are too close to rank with confidence.", "The gap depends on the order: in r²SCAN+U and on the same k-points, another state, with opposed spins and no net moment, has a gap that is 0.25 eV wider."], "on_the_method": {"known_error": "We have no test on magnets or on bands as narrow as its electrons' and holes', whose masses depend strongly on the functional and the U, and whose real carriers often hop as small polarons."}}, "run_times": {"this_property": ["r²SCAN+U single point with band energies, 5 runs (25 atoms, 144 k-points, spin-polarised): from 39 s (bands at 63 k-points) to 2.0 min (bands at 320 k-points) on 16 vCPUs, summing to 6.0 min.", "BoltzTraP2, band interpolation and Boltzmann transport (25 atoms, 10 bands, 426 irreducible k-points): 11 s on 4 vCPUs (AMD EPYC).", "Together these used 97 vCPU-minutes."]}}